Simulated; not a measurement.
{"formula": "KAg2SbBr8", "space_group": "P-1", "property": "Mössbauer parameters", "of": {"nucleus": "121Sb"}, "method": {"name": "r²SCAN+rVV10", "program": "dft", "known_error": "In our tests its isomer shifts missed 16 measured ones by 0.5 mm/s on average, and its quadrupole couplings missed 83 measured ones of various elements, three of them Sb's, by 10% in the median."}, "notes": ["The parameters are for atoms at rest. Velocities are for the γ ray of 37.13 keV. The coupling is eQVzz, for the ground level's tabulated quadrupole moment Q of −543 mb (Stone, IAEA, INDC(NDS)-0833, 2021).", "The isomer shift is against InSb, from the density at the nucleus by a straight line that is fitted to the measured shifts of 16 sites. In our tests that line put InSb itself at +0.47 mm/s, and not at zero. How well it ranks similar crystals hasn't been tested.", "Spin–orbit coupling is left out, which can move the gradients at and beside Sb. In our tests it moved some heavy elements' by next to nothing, and Bi's in Bi₂Se₃ by over half."], "caution": "The crystal's structure or ground state is in some doubt; see the notes after the results.", "structure": {"cell": {"a": 6.675, "b": 6.896, "c": 8.79, "alpha": 95.79, "beta": 113.58, "gamma": 91.44}, "sites": [["K", "1a", 0, 0, 0], ["Ag", "2i", 0.3144, 0.3709, 0.78], ["Sb", "1f", 0.5, 0, 0.5], ["Br", "2i", 0.1127, 0.7961, 0.3448], ["Br", "2i", 0.2598, 0.507, 0.0409], ["Br", "2i", 0.2747, 0.3255, 0.4682], ["Br", "2i", 0.4633, -0.0412, 0.7908]], "relaxed_in": "r²SCAN+rVV10", "starting_structure": "a calculated one from the Alexandria database"}, "values": {"sites": {"Sb": {"isomer_shift_mm_per_s": -4.09, "quadrupole_coupling_mm_per_s": 1.37, "Vzz_1e21_V_per_m2": -3.14, "asymmetry": 0.43, "Vzz_axis": "towards a neighbouring Br"}}}, "ground_state": {"method": "r²SCAN+rVV10", "program": "dft", "energy_above_hull_meV_per_atom": 62, "magnetic_order": "none"}, "notes_on_the_results": {"notes": ["By Löwdin's projections, Sb's valence shell holds 1.72 s and 2.27 p electrons, of which the p orbital along the axis of Vzz holds 0.76 electrons, and the two across it 0.75 each on average. These counts move charge from anions to cations, so they compare only between sites with like neighbours, and to about 0.03 electron. In our tests an imbalance of under 0.2 electron followed the gradient poorly. In a few test crystals an s electron was worth about −19 mm/s of shift, and a p electron +1.", "The remaining notes are on the crystal's structure and ground state.", "The crystal's relaxation moved far from the starting structure.", "In our runs, under 1% of the halogen-rich crystals that began from a measured structure were metals without moments. So the real crystal may distort, split its valences or take moments, and have a gap, though HSE06 seldom opened one in such a metal's own structure."]}, "run_times": {"this_property": ["r²SCAN+rVV10 single point with electric field gradients, 2 runs (12 atoms): 19 s (560 k-points) and 42 s (280 k-points) on 16 vCPUs.", "r²SCAN+rVV10 single point (12 atoms, 280 k-points): 60 s on 16 vCPUs (Intel Xeon).", "Together these used 32 vCPU-minutes."]}}